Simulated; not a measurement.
{"formula": "MoS2", "space_group": "R3m", "property": "refractive index and optical absorption", "method": {"name": "r²SCAN+rVV10 by independent particles, moved to HSE06's gap, without excitons, local fields, phonons or spin–orbit coupling", "program": "dft", "known_error": "In our tests on 54 crystals with direct gaps over 1.2 eV, it missed the refractive index measured below the gap by 3% on average, while Abbe numbers were about a quarter too high, and absorption near the edge was often only half the measured."}, "notes": ["Local fields would lower the index and the absorption most for light polarised perpendicular to its layers. In our tests on four layered semiconductors, that index less the one within the layers was 0.2 to 0.6 too high, so a large birefringence may be half the real one, and a small one many times too small or of the wrong sign.", "The onsets share the error of HSE06's gap. In our tests on 150 semiconductors to which it gave 1 to 4 eV, HSE06 missed the measured gap by 0.3 eV on average, and was up to about 1 eV too narrow in ionic ones.", "Coordinates of k are in the reciprocal axes of the conventional cell."], "caution": "Some of these results are doubtful; see the notes after them.", "structure": {"cell": {"a": 3.175, "c": 18.585}, "sites": [["Mo", "3a", 0, 0, 0], ["S", "3a", 0, 0, 0.2497], ["S", "3a", 0, 0, 0.417]], "relaxed_in": "r²SCAN+rVV10", "starting_structure": "a measured one from the Crystallography Open Database"}, "values": {"refractive_index_at_long_wavelengths": 3.47, "electronic_permittivity": 12.0, "refractive_index_at_589_nm": 4.54, "refractive_index_at_589_nm_by_polarisation": {"across c": 5.09, "along c": 3.15}, "birefringence_at_long_wavelengths": 0.794, "birefringence_at_589_nm": 1.94, "abbe_number": null, "onset_of_direct_absorption_at_1_per_μm_eV": 2.14, "onset_above_band_gap_eV": 0.72, "onset_of_direct_absorption_at_10_per_μm_eV": 2.15, "direct_absorption_at_589_nm_per_μm": 0, "efficiency_of_an_ideal_solar_cell_0.5_μm_thick_by_direct_absorption_percent": 11.8}, "measured": ["The measured refractive index is 4.12, for light of 1,520 nm polarised in the basal plane, by near-field imaging, on thin flakes (Xu et al., arXiv:2204.12618, 2022).", "An index that is measured with visible or near-infrared light lies above its long-wavelength limit, and the more so the nearer the light is to the gap.", "Measured on MoS2 (P63/mmc): electronic permittivity 15.2 (single crystal, in the basal plane, oscillator fit to polarized infrared reflectance).", "Measured on MoS2 (2H, P63/mmc): electronic permittivity 15.2 (in the basal plane, 298 K, Lorentz oscillator reflectance fit).", "Measured: refractive index 4.6 (3-layer polytype, at 760 nm, in the basal plane, s-SNOM imaging of waveguide modes).", "Measured: refractive index 4.12 (3-layer polytype, at 1520 nm, in the basal plane, s-SNOM imaging of waveguide modes).", "Measured on MoS2 (P63/mmc): size of the birefringence 2.3 (single crystal).", "Measured on MoS2 (layered, uniaxial, P63/mmc): size of the birefringence 1.34 (at 1550 nm, optically negative, spectroscopic ellipsometry)."], "ground_state": {"method": "r²SCAN+rVV10", "program": "dft", "energy_above_hull_meV_per_atom": 0, "magnetic_order": "none"}, "notes_on_the_results": {"notes": ["Every transition is moved up by 0.34 eV, which makes the least direct gap 2.14 eV, as in HSE06. The band gap in HSE06 is 1.42 eV, and without phonons nothing is absorbed between the two.", "The transition across r²SCAN+rVV10's least direct gap, at a point near k = (0.33, 0.33, 0), is allowed: its Kane energy 2|p|²/m is 2.8 eV, as a mean over polarisations (4.1 across c and 0.00 along c).", "Some polarisation reaches 1 per μm at 2.14 eV, and at 2.81 eV all of them do, a spread of 0.67 eV. By axis, it is first reached at 2.14 eV across c and 2.81 eV along c.", "Up to 9 eV, the mean ε₂, smoothed, has peaks of 22 at 3.3 eV and 14 at 5.7 eV.", "The mean index rises by 0.3230 from 656 to 486 nm, for an Abbe number of 11.1, which doesn't count, since the crystal absorbs at or near those wavelengths.", "Sunlight (AM1.5G) offers 31.9 mA/cm² above the band gap of 1.42 eV, of which a film 500 nm thick on a mirror, with no reflection at its front, absorbs 11.7. With only the radiative loss of a perfect absorber with that gap, a film's efficiency would be 11.8%. That counts only direct absorption. With so indirect a gap a real film also absorbs with a phonon's help, as silicon does, and could be far more efficient.", "The remaining notes are on the crystal's structure and ground state.", "At its size, the gap in r²SCAN+rVV10 is typically 20 to 40% too narrow, by our tests, and can be under half the real one."]}, "run_times": {"this_property": ["HSE06 single point with band energies (3 atoms, 432 k-points, bands at 3 k-points): 28 s on 16 vCPUs (AMD EPYC).", "r²SCAN+rVV10 single point with independent-particle optics, 2 runs (3 atoms, 432 k-points): 14 s (1 k-point for the optics, 11 empty bands) and 34 s (17 empty bands) on 4 vCPUs.", "Together these used 11 vCPU-minutes."]}}